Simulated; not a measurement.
{"title": "Selective deposition: Hf(NMe₂)₄ [tetrakis(dimethylamido)hafnium] on a layer of the inhibitor SiMe₂(NMe₂)₂ [bis(dimethylamino)dimethylsilane] on Cu₂O(100) with 5.6 bridging OH per nm² (a model of copper's native oxide)", "layer": {"each_molecule_binds_by": "SiMe₂(NMe₂)₂ + H* → SiC₄H₁₂N* + C₂H₇N", "molecules_in_the_full_cell": 2, "molecules_per_nm2": 1.4, "note": "The layer is taken as given here, whether or not it would form and last at a process's temperature."}, "notation": "A star marks what is bound to the surface, and an inhibitor's group is written as its formula in square brackets.", "series": [{"series": "Selective deposition: Hf(NMe₂)₄ [tetrakis(dimethylamido)hafnium] on a layer of SiMe₂(NMe₂)₂ [bis(dimethylamino)dimethylsilane] on each surface", "what_changes": "the surface"}, {"series": "Selective deposition: each precursor on a layer of SiMe₂(NMe₂)₂ [bis(dimethylamino)dimethylsilane] on Cu₂O(100) with 5.6 bridging OH per nm² (a model of copper's native oxide)", "what_changes": "the precursor"}, {"series": "Selective deposition: Hf(NMe₂)₄ [tetrakis(dimethylamido)hafnium] on a layer of each inhibitor on Cu₂O(100) with 5.6 bridging OH per nm² (a model of copper's native oxide)", "what_changes": "the inhibitor"}], "method": {"slab": "The slab was cut from the bulk crystal, with 4 planes of Cu, and an H on each outer O of both sides, so that every Cu is Cu(I) with two bonds. The whole slab was relaxed, and its lower half then held. Three anneals of 1.5 ps from 550 K in r²SCAN+rVV10 found no lower form. Learned potentials proposed the layer's packing. For this record DFT relaxed all but the 56 held atoms of the slab's 154 (Cu₆₄Si₂C₈H₃₈N₂O₄₀), in a periodic cell of 11.96 by 11.96 Å at 90° (1.43 nm²) that is 30 Å high. Those atoms and that height are the full layer's.", "dft": "Plane-wave PAW DFT, with a cutoff of 540 eV (around which the plane waves fade out), the Γ point alone, Gaussian smearing of 0.01 eV and a dipole correction. Each gas is one molecule in a box, at the same cutoff. Structures were converged on r²SCAN+rVV10's own forces, to 0.05 eV/Å, or at worst 0.1, unless a doubt says otherwise, by our optimiser, in which a learned potential only chooses the next point. Each energy is then a single point with a search for lower electronic states, magnetic ones included. The values in HSE06-D3(BJ), optB88-vdW and rev-vdW-DF2 are such single points on r²SCAN+rVV10's structures, and not those methods' own minima or saddles.", "search": "The structures were proposed by the potential PET-MAD (PET-MAD-S 1.6, learned from r²SCAN without spin), with D3(BJ) added. For binding, the whole precursor was dropped on the layer from up to 30 starts, and the lowest were briefly annealed with the layer. A reaction's own start counts as bound too, unless the potential's way in to it has a hump that would hinder it. A lower start behind such a hump is noted, or listed as a reaction if it binds by over 1.8 eV. Each search's energies count from the lowest, in DFT, of a few forms of the layer alone, among them any lower one that it had itself made. These reactions were searched, unless a note says otherwise: up to three sorts with the face itself, at the roomiest places that the layer leaves, and the likeliest of a few sorts of attack on the inhibitor. For each, the precursor was lowered into the layer from up to 30 starts, held with its bonds half made, and annealed. The lowest structures were climbed to saddles, or scanned along those bonds. Where the top was low, the precursor was also drawn back out by stages, to look for a higher point on its way in. DFT then converged the best path's top and its products, but didn't follow the path between them. A saddle has a negative curvature in DFT along the reacting bonds, and may have soft unstable motions besides. Where none was reached, the top is a structure that springs held, without the springs' energy, which can lie above or below the true saddle. Where the way in has a top too, the values are for the one whose free energy at 500 K is estimated to be higher, and each rate takes whichever is higher by its own method and temperature. A second learned potential also annealed some of the best structures, and its structure is used where DFT found that clearly lower. A lower pose or path, or another reaction altogether, may exist.", "states": "All of these are r²SCAN+rVV10's, unless a key names another method. An atom's number is its place in the cell, and a bonded neighbour is any atom within about 1.3 times the sum of the covalent radii, which at a saddle can be a mere contact. Energies count from the surface before the step, with any arriving gas far away. Atoms' moments are Hirshfeld's. A slab's gap and edges are those of the whole thin slab at its k-points, surface states and underside included, so they aren't the material's own. The dipole is the whole cell's, and is positive where its positive end is on top. The room above a site is the mean distance to the inhibitors' nearest heavy atom from points 1.5, 3 and 4.5 Å above it, each counted up to 6 Å. Positions are those of the precursor and the atoms that hold it, with the vacuum along +z.", "rates": "Rates are by transition-state theory, from each named method's energies on r²SCAN+rVV10's structures, with a value for each temperature. The spread is the range of the methods' logarithms. rev-vdW-DF2 and optB88-vdW are close kin, so their agreement shows little. Gases are ideal, with their translation, rigid rotation, symmetry number and spin. Estimated vibrations come from a rule of ours, which turns a gas's rigid motions into soft vibrations and is fitted to calculated ones, so their prefactors are only typical ones. On 919 calculated states, most of them outside that fit, it misses the free energy's thermal part by 12% on average (about 13-fold in a rate at 280 °C), and by far more with bulky ligands, so it's shifted to match a like calculated state where there is one. For a bulky precursor that is bonded or reacting on an insulator's layer, that shift instead comes from fits of ours to how tightly its structure is held, made on about 4,000 calculated states. With each face left out in turn, they miss those states' thermal part by 5% on average (about threefold in a rate at 250 °C). They're less sure in the most crowded states, and at a top that is no saddle. Every site is taken to cover 0.2 nm², to match the calculated one, to ignore its neighbours and to trap each molecule that strikes it while it's empty. Desorption follows from that by detailed balance. “At once” marks a constant over kT/h, about 10¹³ s⁻¹, where this theory fails and no spread is given. A reaction's rate is how fast an unreacted site is converted for good, if that were its only reaction. A product can fall back until its by-product leaves, or until a further step uses it up, which is assumed to take a second. Only the time that a site spends unreacted is counted, so a rate can exceed that step's. The rate includes the wait for a molecule, so it can't exceed the collisions, and methods that all reach that limit may still differ on the barrier. Tunnelling, other conformers and a weakly bound molecule's free gliding are left out, so the spread isn't the whole error. These are single steps on an ideal face, and not rates of growth."}, "known_errors": ["This method's transition states missed our check against measurements: r²SCAN+rVV10 put 18 of 19, mostly of small molecules on silicon and metals, lower against the gas than experiments do, and was off by 0.38 eV on average (76% of their mean size, or 3.7 decades in a rate at 250 °C), and rev-vdW-DF2 by 0.30 eV (59%). A second check judged r²SCAN+rVV10's mean errors by pass marks that we fixed beforehand. Its measurements are mostly of small molecules, and its desorptions mostly of weakly bound ones, near 200 K. The 55 free-energy barriers to desorption from metals were 22% off, mostly too high, which passes, but is no better than guessing one value for all (rev-vdW-DF2 was 30% off, mostly too low, and misses). Without Au and Ag r²SCAN+rVV10's error is 32%, which would miss. The 31 on bare oxides and graphite were 18% off, which passes (rev-vdW-DF2 was 29% off, and misses). The 20 prefactors of desorption were 1.5 decades off, mostly too high, which only just passes, but is no better than guessing one value for all. The 16 free-energy barriers to a first reaction on metals were 26% off, mostly too low, which misses (rev-vdW-DF2 was 26% off, mostly too low, and misses). The 14 free-energy barriers to a layer's decomposition on metals were 51% off, mostly too high, which misses, and is no better than guessing one value for all (rev-vdW-DF2 was 50% off, and misses). The worst was four times too high, in a perfect layer that left its fragments no free site, and 3 more layers gave no value. The 10 chances that a precursor reacts at a collision were 4.2 decades off, too high in 8, which misses, and is no better than guessing one value for all (rev-vdW-DF2 was 4.0 decades off, too high in 8, and misses). About half of those references are our estimates from the dose that saturates a face, whereas the calculation is for its best site. The 12 chances that H₂ or CH₄ reacts at a collision with a metal were 1.6 decades off, too high in 12, which passes (rev-vdW-DF2 was 1.0 decades off, too high in 10, and passes). The 43 full layers' densities were 27% off, which misses. On metals the outcome was right for 42 of 43 molecules that react on heating, and 18 of 27 that leave whole, which misses. Another 5 of its slowest cases hadn't ended. No rate was checked for a precursor of Mo, Ru or Hf, on a native oxide, or for any precursor on a layer.", "The layer is one packing in a small periodic cell, on an ideal slab, and a missing molecule repeats in every cell. A real layer has a range of gaps, and boundaries and dirt, and can spread aside to make room. A co-reactant can also change it, as by hydrolysing a silane's remaining ligands. So these numbers don't say whether a real film grows. No barrier in a layer has been checked against a measurement.", "Forty cases on layers were searched again, from another seed and with twice the effort. In r²SCAN+rVV10, 76 bound states moved by 0.06 eV on average (5% of the binding), and three were lower by 0.2 to 0.9 eV. 126 reactions' tops moved by 0.15 eV (13% of their mean distance from the gas's level): 12 were lower by 0.2 to 1.3 eV, and 14 higher by 0.2 to 1.0. So the fastest rate at 250 °C moved over a hundredfold on 17 of 75 faces. Both searches share their potentials and their rules for sites, and can miss the same path.", "Outside the rates, energies are electronic ones, extrapolated to no smearing, with no zero-point, thermal or entropy terms and no spin–orbit coupling. They hold for this slab and coverage, and the slab's size wasn't varied for this case.", "These are calculated steps on ideal slabs, and no forecast of whether or where a film grows, even where the methods agree. A rule that we built on such steps called 22 of 50 published cases of selective deposition rightly (44%), where always saying “no selectivity” gets 25."], "doubts": ["A real native oxide is disordered, can have Cu(II) at its top, and has the metal beneath it. This slab has none of those, and no Cu that lacks a bond."], "on_the_full_layer": {"the_layer_alone": {"room_above_the_roomiest_site_Å": 3.9, "gap_eV": {"r²SCAN+rVV10": 1.16, "HSE06-D3(BJ)": 2.4}, "band_edges_from_the_vacuum_eV": {"r²SCAN+rVV10": {"highest_filled": -3.71, "lowest_empty": -2.55}, "HSE06-D3(BJ)": {"highest_filled": -4.47, "lowest_empty": -2.07}}, "dipole_e_Å": 0.36}, "binding": {"value": {"quantity": "adsorption energy of the whole precursor, which is negative where it binds", "eV": {"r²SCAN+rVV10": -1.03, "HSE06-D3(BJ)": -1.01, "optB88-vdW": -1.13, "rev-vdW-DF2": -0.74}, "agreement": "The slab's 4 methods with dispersion agree on the sign, and span 0.39 eV, or 38% of r²SCAN+rVV10's value."}, "held_by": "hydrogen bonding of its N to the face's H", "shortest_distances_Å": {"its N to the face's H": 2.07}, "height_of_its_Hf_above_the_undisturbed_layer's_highest_heavy_atom_Å": 1.2, "bader_charge_of_the_bound_molecule_e": 0.01}, "reactions": [{"sort": "exchange of its NMe₂ with the face's O–H", "equation": "O–H* + Hf(NMe₂)₄ → O–Hf(NMe₂)₃* + HNMe₂", "outcome": "DFT converged a saddle, which in the learned potential leads from the whole precursor to the products. On the way in between the inhibitors, the potential found no hump that lay above both its own top of the reaction and a level 1.1 eV under the gas.", "doubts": ["Some of these results are doubtful; see the notes after them."], "values": [{"quantity": "energy of the saddle, from the layer and the gas apart", "eV": {"r²SCAN+rVV10": -0.64, "HSE06-D3(BJ)": -0.48, "optB88-vdW": -0.55, "rev-vdW-DF2": -0.12}, "agreement": "The slab's 4 methods with dispersion agree on the sign, and span 0.52 eV, or 81% of r²SCAN+rVV10's value."}, {"quantity": "barrier, from the bound precursor to the saddle", "eV": {"r²SCAN+rVV10": 0.39, "HSE06-D3(BJ)": 0.52, "optB88-vdW": 0.58, "rev-vdW-DF2": 0.62}, "agreement": "The slab's 4 methods with dispersion span 0.23 eV, or 59% of r²SCAN+rVV10's value."}, {"quantity": "reaction energy with all the products on the surface, from the layer and the gas apart", "eV": {"r²SCAN+rVV10": -1.75, "HSE06-D3(BJ)": -1.53, "optB88-vdW": -1.58, "rev-vdW-DF2": -1.12}, "agreement": "The slab's 4 methods with dispersion agree on the sign, and span 0.63 eV, or 36% of r²SCAN+rVV10's value."}, {"quantity": "reaction energy with its last product in the gas, from the layer and the gas apart", "eV": {"r²SCAN+rVV10": -1.11, "HSE06-D3(BJ)": -1.12, "optB88-vdW": -1.03, "rev-vdW-DF2": -0.71}, "agreement": "The slab's 4 methods with dispersion agree on the sign, and span 0.41 eV, or 37% of r²SCAN+rVV10's value."}], "states": [{"state": "the reaction's top", "energy_eV": -0.64, "lengths_Å": {"H117–N157": 1.74, "Hf155–O103": 2.86, "O103–H117": 1.01, "Hf155–N157": 2.15}, "height_of_its_Hf_above_the_undisturbed_layer's_highest_heavy_atom_Å": 0.1, "bonded_neighbours_Å": {"O103": "H117 1.01, Cu95 1.86, Cu87 1.87", "H117": "O103 1.01", "Hf155": "N175 2.02, N166 2.02, N184 2.06, N157 2.15, C167 2.85", "N157": "C156 1.45, C158 1.46, Hf155 2.15"}, "bader_charges_e": {"O103": -1.23, "H117": 0.58, "Hf155": 2.44, "N157": -1.27}, "gap_eV": {"r²SCAN+rVV10": 1.15, "HSE06-D3(BJ)": 2.39}, "dipole_e_Å": 0.36}, {"state": "the products on the surface", "energy_eV": -1.75, "lengths_Å": {"H117–N157": 1.02, "Hf155–O103": 2.06, "O103–H117": 2.27, "Hf155–N157": 2.49}, "height_of_its_Hf_above_the_undisturbed_layer's_highest_heavy_atom_Å": -0.5, "bonded_neighbours_Å": {"O103": "Cu95 1.83, Cu87 1.86, Hf155 2.06", "H117": "N157 1.02", "Hf155": "N166 2.03, N184 2.06, N175 2.10, N157 2.49, O103 2.06", "N157": "H117 1.02, C156 1.47, C158 1.47, Hf155 2.49"}, "bader_charges_e": {"O103": -1.24, "H117": 0.36, "Hf155": 2.49, "N157": -1.1}, "gap_eV": {"r²SCAN+rVV10": 1.15, "HSE06-D3(BJ)": 2.39}, "dipole_e_Å": 0.23}, {"state": "the surface without what leaves", "energy_eV": -1.11, "lengths_Å": {"Hf155–O103": 1.97}, "height_of_its_Hf_above_the_undisturbed_layer's_highest_heavy_atom_Å": -0.9, "bonded_neighbours_Å": {"O103": "Cu95 1.83, Cu87 1.84, Hf155 1.97", "Hf155": "O103 1.97, N166 2.01, N175 2.03, N184 2.04, C167 2.81"}, "bader_charges_e": {"O103": -1.25, "Hf155": 2.44}, "gap_eV": {"r²SCAN+rVV10": 1.16, "HSE06-D3(BJ)": 2.41}, "dipole_e_Å": 0.32}], "positions_Å": {"the reaction's top": "Cu87 9.12 13.22 14.00; Cu95 9.18 10.56 13.92; O103 9.34 11.85 15.26; H117 8.59 11.57 15.87; Hf155 9.48 12.51 18.03; C156 6.56 12.01 16.81; N157 7.74 11.41 17.39; C158 7.39 10.14 18.00; H159 6.16 11.40 15.98; H160 5.75 12.12 17.55; H161 6.78 13.01 16.40; H162 8.22 9.75 18.59; H163 7.11 9.37 17.26; H164 6.53 10.26 18.68; C165 8.93 15.37 19.29; N166 8.89 14.44 18.20; C167 8.91 15.07 16.89; H168 8.84 14.84 20.24; H169 9.86 15.95 19.31; H170 8.10 16.10 19.23; H171 8.04 15.71 16.72; H172 8.88 14.31 16.09; H173 9.82 15.66 16.71; C174 8.32 11.95 20.72; N175 9.57 11.98 19.97; C176 10.70 11.63 20.79; H177 8.11 10.95 21.11; H178 7.48 12.25 20.09; H179 8.35 12.64 21.58; H180 11.62 11.64 20.21; H181 10.82 12.32 21.64; H182 10.59 10.62 21.22; C183 12.45 12.17 16.70; N184 11.47 12.72 17.59; C185 12.07 13.77 18.40; H186 11.99 11.43 16.03; H187 12.92 12.92 16.05; H188 13.28 11.68 17.23; H189 11.39 14.11 19.19; H190 12.99 13.42 18.90; H191 12.35 14.65 17.80"}, "notes_on_the_results": {"doubts": ["Its saddle is so flat that the precursor's and the reacting atoms' vibrations show no unstable mode, so it may be only a shoulder."]}}, {"sort": "scission of its Hf–NMe₂ bond", "equation": "Hf(NMe₂)₄ → Hf(NMe₂)₃* + NMe₂*"}, {"sort": "an attack across the Si–O bond that anchors the inhibitor", "equation": "O–[C₄H₁₂NSi]* + Hf(NMe₂)₄ → O–Hf(NMe₂)₃* + [C₄H₁₂NSi]NMe₂"}], "rates": {"celsius": [150, 250, 350], "gas_pressure_Pa": 10, "log10_collisions_with_a_site_per_second": [4.1, 4.1, 4.0], "the_whole_molecule": {"vibrations": "estimated", "entropy_of_adsorption_J_per_mol_K_at_250_C_and_1_bar": -215, "desorption": {"log10_prefactor_per_second_at_250_C": 19.1, "arrhenius_activation_energy_eV_at_250_C": {"r²SCAN+rVV10": 0.92, "rev-vdW-DF2": 0.63, "optB88-vdW": 1.02, "HSE06-D3(BJ)": 0.89}, "log10_rate_constant_per_second": {"r²SCAN+rVV10": [8.1, 10.2, 11.6], "rev-vdW-DF2": [11.6, 13.0, "at once"], "optB88-vdW": [7.0, 9.3, 10.9], "HSE06-D3(BJ)": [8.4, 10.5, 11.9], "spread": [4.6, 3.7, null]}}, "log10_share_of_sites_taken_if_it_did_not_react": {"r²SCAN+rVV10": [-4.0, -6.2, -7.6], "rev-vdW-DF2": [-7.4, -8.9, -9.9], "optB88-vdW": [-2.8, -5.2, -6.8], "HSE06-D3(BJ)": [-4.3, -6.4, -7.8], "spread": [4.6, 3.7, 3.1]}}, "reactions": [{"equation": "O–H* + Hf(NMe₂)₄ → O–Hf(NMe₂)₃* + HNMe₂", "vibrations": "estimated", "over_its_transition_state_from_the_bound_molecule": {"log10_prefactor_per_second_at_250_C": 9.7, "arrhenius_activation_energy_eV_at_250_C": {"r²SCAN+rVV10": 0.4, "rev-vdW-DF2": 0.63, "optB88-vdW": 0.59, "HSE06-D3(BJ)": 0.53}, "log10_rate_constant_per_second": {"r²SCAN+rVV10": [5.0, 5.9, 6.5], "rev-vdW-DF2": [2.3, 3.7, 4.7], "optB88-vdW": [2.7, 4.0, 5.0], "HSE06-D3(BJ)": [3.4, 4.6, 5.5], "spread": [2.7, 2.2, 1.8]}}, "log10_reverse_rate_constant_per_second": {"r²SCAN+rVV10": [1.4, 3.8, 5.5], "rev-vdW-DF2": [2.8, 4.9, 6.4], "optB88-vdW": [2.2, 4.5, 6.1], "HSE06-D3(BJ)": [2.2, 4.5, 6.1], "spread": [1.4, 1.1, 0.9]}, "desorption_of_its_by_product": {"log10_rate_constant_per_second": {"r²SCAN+rVV10": [12.5, "at once", "at once"], "rev-vdW-DF2": ["at once", "at once", "at once"], "optB88-vdW": ["at once", "at once", "at once"], "HSE06-D3(BJ)": ["at once", "at once", "at once"]}}, "log10_chance_that_a_colliding_molecule_reacts_before_it_leaves": {"r²SCAN+rVV10": [-3.1, -4.3, -5.1], "rev-vdW-DF2": [-9.3, -9.3, -9.3], "optB88-vdW": [-4.3, -5.3, -5.9], "HSE06-D3(BJ)": [-5.0, -5.8, -6.4], "spread": [6.2, 5.0, 4.2]}, "log10_rate_per_site_per_second_if_it_were_the_only_reaction": {"r²SCAN+rVV10": [1.0, -0.2, -1.1], "rev-vdW-DF2": [-5.2, -5.3, -5.3], "optB88-vdW": [-0.1, -1.2, -1.8], "HSE06-D3(BJ)": [-0.9, -1.8, -2.3], "spread": [6.2, 5.1, 4.2]}}, {"equation": "Hf(NMe₂)₄ → Hf(NMe₂)₃* + NMe₂*"}, {"equation": "O–[C₄H₁₂NSi]* + Hf(NMe₂)₄ → O–Hf(NMe₂)₃* + [C₄H₁₂NSi]NMe₂, where the inhibitor's group is in square brackets", "vibrations": "estimated", "over_its_transition_state_from_the_bound_molecule": {"log10_prefactor_per_second_at_250_C": 9.6, "log10_rate_constant_per_second": {"r²SCAN+rVV10": [-9.6, -6.0, -3.5], "rev-vdW-DF2": [-11.1, -7.2, -4.5], "optB88-vdW": [-10.8, -6.9, -4.3], "HSE06-D3(BJ)": [-13.2, -8.8, -5.9], "spread": [3.6, 2.8, 2.4]}}, "log10_rate_per_site_per_second_if_it_were_the_only_reaction": {"r²SCAN+rVV10": [-13.6, -12.1, -11.1], "rev-vdW-DF2": [-18.5, -16.1, -14.4], "optB88-vdW": [-13.6, -12.1, -11.1], "HSE06-D3(BJ)": [-17.5, -15.2, -13.7], "spread": [4.9, 4.0, 3.3]}}]}}, "on_the_layer_with_one_molecule_missing": {"the_layer_alone": {"room_above_the_roomiest_site_Å": 6.0, "gap_eV": {"r²SCAN+rVV10": 1.15, "HSE06-D3(BJ)": 2.4}, "band_edges_from_the_vacuum_eV": {"r²SCAN+rVV10": {"highest_filled": -3.91, "lowest_empty": -2.76}, "HSE06-D3(BJ)": {"highest_filled": -4.67, "lowest_empty": -2.27}}, "dipole_e_Å": 0.2}, "binding": {"value": {"quantity": "adsorption energy of the whole precursor, which is negative where it binds", "eV": {"r²SCAN+rVV10": -1.55, "HSE06-D3(BJ)": -1.64, "optB88-vdW": -1.6, "rev-vdW-DF2": -1.21}, "agreement": "The slab's 4 methods with dispersion agree on the sign, and span 0.43 eV, or 28% of r²SCAN+rVV10's value."}, "held_by": "bonding of its Hf to the face's O and hydrogen bonding of its N to the face's H", "shortest_distances_Å": {"its N to the face's H": 1.77, "its Hf to the face's O": 2.4}, "height_of_its_Hf_above_the_undisturbed_layer's_highest_heavy_atom_Å": -0.5, "bader_charge_of_the_bound_molecule_e": 0.05}, "reactions": [{"sort": "exchange of its NMe₂ with the face's O–H", "equation": "O–H* + Hf(NMe₂)₄ → O–Hf(NMe₂)₃* + HNMe₂"}, {"sort": "scission of its Hf–NMe₂ bond", "equation": "Hf(NMe₂)₄ → Hf(NMe₂)₃* + NMe₂*"}, {"sort": "an attack across the Si–O bond that anchors the inhibitor", "equation": "O–[C₄H₁₂NSi]* + Hf(NMe₂)₄ → O–Hf(NMe₂)₃* + [C₄H₁₂NSi]NMe₂"}], "rates": {"celsius": [150, 250, 350], "gas_pressure_Pa": 10, "log10_collisions_with_a_site_per_second": [4.1, 4.1, 4.0], "the_whole_molecule": {"vibrations": "estimated", "entropy_of_adsorption_J_per_mol_K_at_250_C_and_1_bar": -264, "desorption": {"log10_prefactor_per_second_at_250_C": 21.7, "arrhenius_activation_energy_eV_at_250_C": {"r²SCAN+rVV10": 1.46, "rev-vdW-DF2": 1.12, "optB88-vdW": 1.51, "HSE06-D3(BJ)": 1.55}, "log10_rate_constant_per_second": {"r²SCAN+rVV10": [4.3, 7.6, 9.9], "rev-vdW-DF2": [8.4, 10.9, 12.6], "optB88-vdW": [3.7, 7.1, 9.4], "HSE06-D3(BJ)": [3.2, 6.8, 9.2], "spread": [5.2, 4.1, 3.4]}}, "log10_share_of_sites_taken_if_it_did_not_react": {"r²SCAN+rVV10": [-0.4, -3.5, -5.8], "rev-vdW-DF2": [-4.2, -6.8, -8.6], "optB88-vdW": [-0.1, -3.0, -5.4], "HSE06-D3(BJ)": [-0.1, -2.7, -5.1], "spread": [4.1, 4.1, 3.5]}}, "reactions": [{"equation": "O–H* + Hf(NMe₂)₄ → O–Hf(NMe₂)₃* + HNMe₂"}, {"equation": "Hf(NMe₂)₄ → Hf(NMe₂)₃* + NMe₂*"}, {"equation": "O–[C₄H₁₂NSi]* + Hf(NMe₂)₄ → O–Hf(NMe₂)₃* + [C₄H₁₂NSi]NMe₂, where the inhibitor's group is in square brackets", "vibrations": "estimated", "over_its_transition_state_from_the_bound_molecule": {"log10_prefactor_per_second_at_250_C": 11.7, "log10_rate_constant_per_second": {"r²SCAN+rVV10": [-10.3, -6.1, -3.2], "rev-vdW-DF2": [-10.3, -6.1, -3.2], "optB88-vdW": [-11.7, -7.2, -4.1], "HSE06-D3(BJ)": [-12.3, -7.7, -4.6], "spread": [2.0, 1.6, 1.4]}}, "log10_rate_per_site_per_second_if_it_were_the_only_reaction": {"r²SCAN+rVV10": [-10.7, -9.6, -9.0], "rev-vdW-DF2": [-14.5, -12.9, -11.8], "optB88-vdW": [-11.8, -10.2, -9.5], "HSE06-D3(BJ)": [-12.3, -10.4, -9.7], "spread": [3.8, 3.3, 2.8]}}]}}, "run_times": ["annealing of the layer with the learned potential PET-MAD and D3(BJ), 2 runs (137 to 154 atoms): 252 to 463 s each on 16 vCPUs (AMD EPYC).", "search for the precursor's poses on the layer with the learned potential PET-MAD and D3(BJ), 2 runs (174 to 191 atoms): 954 to 1,090 s each on 16 vCPUs (AMD EPYC, Intel Xeon).", "search for the precursor's reaction in the layer with the learned potential PET-MAD and D3(BJ), 6 runs (174 to 191 atoms): 2,202 to 4,954 s each on 16 vCPUs (AMD EPYC, Intel Xeon).", "r²SCAN+rVV10 relaxation of a molecule in the DFT code, with the learned potential PET-MAD choosing the steps (37 atoms): 101 s on 16 vCPUs (AMD EPYC).", "r²SCAN+rVV10 single point of a molecule in the DFT code, with a search for lower electronic states (37 atoms): 54 s on 16 vCPUs (AMD EPYC).", "r²SCAN+rVV10 relaxation, with the learned potential PET-MAD choosing the steps, 25 runs (137 to 191 atoms): 28 to 646 s each on 16 vCPUs (AMD EPYC, Intel Xeon).", "anneals by molecular dynamics, and relaxations with a learned potential, and not DFT, 10 runs (174 to 191 atoms): 70 to 226 s each on one shared H100.", "r²SCAN+rVV10 single point, with a search for lower electronic states, 21 runs (137 to 191 atoms): 150 to 2,488 s each on 16 vCPUs (AMD EPYC, Intel Xeon).", "r²SCAN+rVV10 search for a saddle in the DFT code, with the learned potential PET-MAD choosing the steps, 11 runs (174 to 191 atoms): 196 to 2,869 s each on 16 vCPUs (AMD EPYC, Intel Xeon).", "r²SCAN+rVV10 relaxation of a molecule in the DFT code, with the learned potential PET-MAD choosing the steps, 3 runs (10 to 27 atoms): 20 to 344 s each on 8 vCPUs (AMD EPYC, Intel Xeon).", "r²SCAN+rVV10 single point of a molecule in the DFT code, with a search for lower electronic states, 3 runs (10 to 27 atoms): 21 to 216 s each on 8 vCPUs (AMD EPYC, Intel Xeon).", "rev-vdW-DF2 single point, with a search for lower electronic states, 2 runs (137 to 154 atoms): 91 s each on 16 vCPUs (AMD EPYC).", "optB88-vdW single point, with a search for lower electronic states, 2 runs (137 to 154 atoms): 71 to 381 s each on 16 vCPUs (AMD EPYC, Intel Xeon).", "HSE06-D3(BJ) single point, with a search for lower electronic states, 2 runs (137 to 154 atoms): 27 s each on one H100.", "rev-vdW-DF2 single point of a molecule in the DFT code, with a search for lower electronic states (37 atoms): 31 s on 16 vCPUs (AMD EPYC).", "optB88-vdW single point of a molecule in the DFT code, with a search for lower electronic states (37 atoms): 23 s on 16 vCPUs (AMD EPYC).", "HSE06-D3(BJ) single point of a molecule in the DFT code, with a search for lower electronic states (37 atoms): 22 s on one H200.", "rev-vdW-DF2 single point of a molecule in the DFT code, with a search for lower electronic states, 3 runs (10 to 27 atoms): 14 to 159 s each on 8 vCPUs (AMD EPYC, Intel Xeon).", "optB88-vdW single point of a molecule in the DFT code, with a search for lower electronic states, 3 runs (10 to 27 atoms): 15 to 157 s each on 8 vCPUs (AMD EPYC, Intel Xeon).", "HSE06-D3(BJ) single point of a molecule in the DFT code, with a search for lower electronic states (10 atoms): 18 s on 8 vCPUs (AMD EPYC).", "HSE06-D3(BJ) single point of a molecule in the DFT code, with a search for lower electronic states (27 atoms): 71 s on 16 vCPUs (Intel Xeon).", "rev-vdW-DF2 single points on 9 structures in the DFT code, with a search for lower electronic states, 2 runs (174 to 191 atoms): 1,237 to 2,820 s each on 16 vCPUs (AMD EPYC, Intel Xeon).", "optB88-vdW single points on 9 structures in the DFT code, with a search for lower electronic states, 2 runs (174 to 191 atoms): 1,337 to 2,724 s each on 16 vCPUs (AMD EPYC, Intel Xeon).", "HSE06-D3(BJ) single points on 9 structures in the DFT code, with a search for lower electronic states (191 atoms): 24,513 s on 16 vCPUs (Intel Xeon).", "r²SCAN+rVV10 force constants by finite differences in the DFT code, 5 runs (37 to 191 atoms): 449 to 4,829 s each on 16 vCPUs (AMD EPYC, Intel Xeon).", "HSE06-D3(BJ) single point of a molecule in the DFT code, with a search for lower electronic states (27 atoms): 11 s on one H100.", "HSE06-D3(BJ) single points on 9 structures in the DFT code, with a search for lower electronic states (174 atoms): 245 s on one H100."]}